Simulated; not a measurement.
{"formula": "BaF2", "space_group": "P-62m", "property": "elastic stiffness", "method": {"name": "r²SCAN, from the stresses under strains of about 1% with the atoms relaxed, at 0 K", "program": "dft", "known_error": "In our tests of r²SCAN on semiconductors and insulators without moments, the bulk modulus was typically 6% from the measured one (167 crystals), and the shear modulus 4%, mostly too high (57)."}, "notes": ["The constants are the independent ones, in Voigt's notation, with x along a and y in the plane of a and b.", "The first three moduli are a polycrystal's, as Hill's means of Reuss's and Voigt's bounds, and they give the sound speeds and the Debye temperature. The hydrostatic bulk modulus is a single crystal's, in the limit of zero pressure. The minimum conductivity is Cahill's estimate of what vibrations alone would carry in the same solid fully disordered, at high temperature, and isn't the crystal's.", "An elastically stable crystal can still have unstable vibrations.", "The remaining notes are on the crystal's structure and ground state.", "The gap of a halide in r²SCAN is typically 25 to 35% too narrow, by our tests."], "values": {"bulk_modulus_GPa": 68.4, "shear_modulus_GPa": 27.5, "young_modulus_GPa": 72.7, "poisson_ratio": 0.32, "elastically_stable": true, "elastic_constants_GPa": {"C11": 108, "C12": 54.9, "C13": 46.5, "C33": 106, "C44": 26.9}, "density_g_per_cm3": 5.46, "hydrostatic_bulk_modulus_GPa": 68.3, "bulk_modulus_bounds_GPa": [68.3, 68.5], "shear_modulus_bounds_GPa": [27.4, 27.5], "universal_anisotropy_index": 0.02, "bulk_over_shear_modulus": 2.49, "young_moduli_along_x_y_z_GPa": [73.4, 73.4, 79.0], "linear_compressibilities_along_x_y_z_per_TPa": [4.61, 4.61, 5.41], "longitudinal_sound_speed_km_per_s": 4.38, "transverse_sound_speed_km_per_s": 2.24, "mean_sound_speed_km_per_s": 2.51, "debye_temperature_K": 287, "minimum_lattice_thermal_conductivity_W_per_m_K": 0.72}, "measured": ["Measured on BaF2 (CaF2 type, Fm-3m): Debye temperature 294 K (298 K, diffraction, X-ray Debye-Waller factors).", "Measured on BaF2 (Fm-3m): Debye temperature 282 K (from elastic constants, ultrasonic elastic constants at low temperature).", "Measured on BaF2 (Fm-3m): Poisson's ratio 0.309 (298 K, adiabatic, Hill average of single-crystal elastic constants, ultrasonic).", "Measured on BaF2 (cubic, Fm-3m): Poisson's ratio 0.31 (293 K, polycrystal average from single-crystal data).", "Measured on BaF2 (Fm-3m): Young's modulus 65.3 GPa (single crystal, in the (111) plane, from single-crystal elastic compliances).", "Measured on BaF2 (Fm-3m): Young's modulus 65.8 GPa.", "Measured on BaF2 (phase not stated): Young's modulus 68.3 GPa (195 K, Hill average of single-crystal elastic constants).", "Measured on BaF2 (Fm-3m): bulk modulus 58.1 GPa (298 K, ultrasonic pulse superposition).", "Measured on BaF2 (Fm-3m): bulk modulus 56.82 GPa (298 K, isothermal).", "Measured on BaF2 (fluorite, Fm-3m): bulk modulus 58.38 GPa (single crystal, 298 K, adiabatic, from single-crystal constants, ultrasonic pulse).", "Measured on BaF2 (fluorite, Fm-3m): density 4.89 g/cm³ (single crystal).", "Measured on BaF2 (phase not stated): density 4886 kg/m³, or 4.886 g/cm³ (single crystal, cubic m3m).", "Measured on BaF2 (fluorite, Fm-3m): density 4.886 g/cm³ (298 K, X-ray density).", "Measured on BaF2 (fluorite, Fm-3m): longitudinal speed of sound 4.342 km/s (298 K, Hill average, pulse superposition).", "Measured on BaF2 (fluorite, Fm-3m): longitudinal speed of sound 4.35 km/s (polycrystal).", "Measured on BaF2 (Fm-3m): shear modulus 25.5 GPa (298 K, ultrasonic pulse superposition).", "Measured on BaF2 (Fm-3m): shear modulus 25.2 GPa.", "Measured on BaF2 (Fm-3m): shear modulus 25 GPa.", "Measured on BaF2 (fluorite, Fm-3m): transverse speed of sound 2.28 km/s (polycrystal).", "Measured on BaF2 (fluorite, Fm-3m): transverse speed of sound 2.284 km/s (298 K, Hill average, pulse superposition)."], "structure": {"cell": {"a": 6.813, "c": 3.976}, "sites": [["Ba", "1a", 0, 0, 0], ["Ba", "2d", "1/3", "2/3", 0.5], ["F", "3f", 0.4145, 0, 0], ["F", "3g", 0.7434, 0, 0.5]], "relaxed_in": "r²SCAN", "starting_structure": "a calculated one from the Open Quantum Materials Database"}, "ground_state": {"method": "r²SCAN", "program": "dft", "energy_above_hull_meV_per_atom": 24, "magnetic_order": "none"}, "notes_on_the_results": {"notes": ["The remaining notes are on the crystal's structure and ground state.", "The crystal lies 24 meV per atom above another structure of this formula, a measured one (COD 9009004) in space group Fm-3m."]}, "run_times": {"this_property": ["r²SCAN relaxation in a fixed cell for the elastic constants, 2 runs (9 atoms, 200 k-points, 3 steps): 37 to 39 s each on 4 vCPUs (Intel Xeon).", "r²SCAN relaxation in a fixed cell for the elastic constants, 2 runs (9 atoms, 200 k-points): 10 s (3 steps) and 11 s (4 steps) on 16 vCPUs (AMD EPYC).", "Together these used 11 vCPU-minutes."]}}